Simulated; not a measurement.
{"formula": "MgNi5B2", "space_group": "Immm", "property": "electric field gradients and quadrupole couplings", "method": {"name": "r²SCAN", "program": "our DFT code", "known_error": "In our tests on 74 crystals, 83 quadrupole couplings of various elements lay typically 10% from the measured ones, and within 25% four times in five, though small ones can be far off."}, "notes": ["The gradients are for atoms at rest. Vzz is the tensor's principal value of largest size. A coupling is the size of eQVzz/h, for the isotope's tabulated quadrupole moment Q (Stone, IAEA, INDC(NDS)-0833, 2021). A site's number counts its element's sites in the structure's order."], "caution": "Some of these results are doubtful; see the notes after them.", "values": {"sites": {"Mg": {"Vzz_1e21_V_per_m2": 1.44, "asymmetry": 0.38, "isotope": "25Mg", "quadrupole_coupling_size_MHz": 6.94, "highest_NQR_line_MHz": 2.03}, "Ni1": {"Vzz_1e21_V_per_m2": -3.71, "asymmetry": 0.18, "isotope": "61Ni", "quadrupole_coupling_size_MHz": 14.6, "highest_NQR_line_MHz": 7.31}, "Ni2": {"Vzz_1e21_V_per_m2": 3.01, "asymmetry": 0.65, "isotope": "61Ni", "quadrupole_coupling_size_MHz": 11.8, "highest_NQR_line_MHz": 6.3}, "B": {"Vzz_1e21_V_per_m2": 0.5, "asymmetry": 0.77, "Vzz_axis": "along a", "isotope": "11B", "quadrupole_coupling_size_MHz": 0.487, "highest_NQR_line_MHz": 0.267}}}, "structure": {"cell": {"a": 3.276, "b": 5.774, "c": 8.761}, "sites": [["Mg", "2a", 0, 0, 0], ["Ni", "2d", 0.5, 0, 0.5], ["Ni", "8l", 0, 0.2055, 0.3468], ["B", "4j", 0.5, 0, 0.2736]], "relaxed_in": "r²SCAN", "starting_structure": "a calculated one from the Alexandria database"}, "ground_state": {"method": "r²SCAN", "program": "our DFT code", "energy_above_hull_meV_per_atom": 86, "magnetic_order": "none"}, "notes_on_the_results": {"notes": ["By Löwdin's projections, B's p orbital along the axis of Vzz holds 0.90 electrons, and the two across it 0.99 each on average. These counts move charge from anions to cations, so they compare only between sites with like neighbours, and to about 0.03 electron. In our tests an imbalance of under 0.2 electron followed the gradient poorly.", "The gradient at Ni1 and Ni2 is less sure than the known error says. In our repeats of gradients over 0.3 × 10²¹ V/m² that passed our other checks, our DFT code's and VASP's sizes differed by over a quarter at 17 of 48 sites of Ni and 12 of 44 of Ir, against 4% of all others.", "At Mg, Ni1 and Ni2, a coarser mesh of k-points may change the gradient by up to a quarter, or by 0.04 × 10²¹ V/m² where it is small."]}, "run_times": {"this_property": ["Our DFT code, r²SCAN single point with electric field gradients, 2 runs (8 atoms): 12 s (2,304 k-points) and 23 s (5,120 k-points) on 16 vCPUs (AMD EPYC).", "Our DFT code, r²SCAN single point (8 atoms, 1,080 k-points): 26 s on 4 vCPUs (AMD EPYC).", "Together these used 11 vCPU-minutes."]}}